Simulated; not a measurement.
{"formula": "Mg6NiFeO8", "space_group": "Pmmm", "property": "infrared spectrum", "method": {"name": "r²SCAN+U (U = 2.4 eV on Ni and 2.5 eV on Fe), from the harmonic vibrations at Γ and the Born charges, with those charges from Berry phases, and with the electronic permittivity in HSE06", "program": "dft", "known_error": "In our tests of r²SCAN on 200 measured infrared and Raman lines of 41 crystals, half of the frequencies were within 1.6% and nine in ten within 7%, soft ones worst, but no intensity was compared with a measurement; none of those tests was on a magnet."}, "notes": ["In our tests HSE06's electronic permittivity was 5% below the measured one in MnO, and 7 to 25% below PBEsol+U's in four oxides.", "By symmetry, the optical modes are 4Ag + 4B2g + 4B3g, seen in Raman spectra alone; and 11B1u + 11B2u + 11B3u, seen in infrared spectra alone.", "Only a few kinds of bond are examined in naming a mode's motion, so it may also stretch others.", "The magnetic order has less symmetry than the atoms, and the modes are averaged over its domains, so any splitting that it causes is left out.", "The lines are at their harmonic, transverse frequencies. Stability away from Γ wasn't calculated. Intensities are areas, averaged over directions and for a mole of the formula as it's written. A relative one has the largest as 100, and is null where symmetry forbids the line. Brackets give the direction of the field that is absorbed. Only the main shares of the kinetic energy are given.", "The remaining notes are on the crystal's structure and ground state.", "In our tests on oxides, the gap in r²SCAN with a U missed measured ones by 0.5 eV on average, and was about as often too wide as too narrow.", "r²SCAN+U can choose the wrong magnetic order, or give one to a crystal that really has none.", "With a U, an order of the d orbitals can distort a crystal far more than it really does."], "caution": "Some of these results are doubtful; see the notes after them.", "structure": {"cell": {"a": 4.19, "b": 4.235, "c": 8.469}, "sites": [["Mg", "1a", 0, 0, 0], ["Mg", "1c", 0, 0, 0.5], ["Mg", "2r", 0, 0.5, 0.2456], ["Mg", "2s", 0.5, 0, 0.2488], ["Ni", "1f", 0.5, 0.5, 0], ["Fe", "1h", 0.5, 0.5, 0.5], ["O", "1b", 0.5, 0, 0], ["O", "1d", 0.5, 0, 0.5], ["O", "1e", 0, 0.5, 0], ["O", "1g", 0, 0.5, 0.5], ["O", "2q", 0, 0, 0.2504], ["O", "2t", 0.5, 0.5, 0.2443]], "relaxed_in": "r²SCAN+U (U = 2.4 eV on Ni and 2.5 eV on Fe)", "starting_structure": "a calculated one from the Alexandria database"}, "values": {"infrared_active_lines": 33, "strongest_line_cm-1": 374, "its_intensity_km_per_mol": 2061, "total_intensity_km_per_mol": 9537, "highest_polar_longitudinal_frequency_cm-1": 693, "lines": [{"frequency_cm-1": 161, "symmetry": "B3u (∥ a)", "relative_intensity": 0, "raman_active": false, "kinetic_energy": "Fe 50%, Ni 27%"}, {"frequency_cm-1": 164, "symmetry": "B2u (∥ b)", "relative_intensity": 0, "raman_active": false, "kinetic_energy": "Fe 36%, Ni 35%, O 16%"}, {"frequency_cm-1": 197, "symmetry": "B3g", "relative_intensity": null, "raman_active": true, "kinetic_energy": "Mg 70%, O 30%"}, {"frequency_cm-1": 199, "symmetry": "B2g", "relative_intensity": null, "raman_active": true, "kinetic_energy": "Mg 67%, O 33%"}, {"frequency_cm-1": 221, "symmetry": "B3u (∥ a)", "relative_intensity": 0, "raman_active": false, "kinetic_energy": "Ni 36%, Mg 27%, Fe 21%"}, {"frequency_cm-1": 223, "symmetry": "B1u (∥ c)", "relative_intensity": 0, "raman_active": false, "kinetic_energy": "Fe 43%, Mg 31%"}, {"frequency_cm-1": 223, "symmetry": "B2u (∥ b)", "relative_intensity": 0, "raman_active": false, "kinetic_energy": "Ni 33%, Mg 32%, Fe 22%"}, {"frequency_cm-1": 245, "symmetry": "B1u (∥ c)", "relative_intensity": 0, "raman_active": false, "kinetic_energy": "Ni 57%, Fe 34%"}, {"frequency_cm-1": 277, "symmetry": "B1u (∥ c)", "relative_intensity": 0, "raman_active": false, "kinetic_energy": "Mg 84%"}, {"frequency_cm-1": 277, "symmetry": "B2u (∥ b)", "relative_intensity": 0, "raman_active": false, "kinetic_energy": "Mg 84%, O 15%"}, {"frequency_cm-1": 279, "symmetry": "B3u (∥ a)", "relative_intensity": 0, "raman_active": false, "kinetic_energy": "Mg 80%, O 20%"}, {"frequency_cm-1": 310, "symmetry": "B3u (∥ a)", "relative_intensity": 2, "raman_active": false, "kinetic_energy": "Mg 62%, O 19%"}, {"frequency_cm-1": 319, "symmetry": "B2u (∥ b)", "relative_intensity": 0, "raman_active": false, "kinetic_energy": "Mg 67%"}, {"frequency_cm-1": 320, "symmetry": "B1u (∥ c)", "relative_intensity": 7, "raman_active": false, "kinetic_energy": "Mg 75%, O 24%"}, {"frequency_cm-1": 320, "symmetry": "Ag", "relative_intensity": null, "raman_active": true, "kinetic_energy": "Mg 74%, O 26%"}, {"frequency_cm-1": 331, "symmetry": "Ag", "relative_intensity": null, "raman_active": true, "kinetic_energy": "Mg 98%"}, {"frequency_cm-1": 365, "symmetry": "B3g", "relative_intensity": null, "raman_active": true, "kinetic_energy": "Mg 97%"}, {"frequency_cm-1": 366, "symmetry": "B2g", "relative_intensity": null, "raman_active": true, "kinetic_energy": "Mg 93%"}, {"frequency_cm-1": 374, "symmetry": "B2u (∥ b)", "relative_intensity": 100, "raman_active": false, "kinetic_energy": "O 51%, Mg 42%", "motion": "stretches Mg–O"}, {"frequency_cm-1": 379, "symmetry": "B1u (∥ c)", "relative_intensity": 98, "raman_active": false, "kinetic_energy": "O 51%, Mg 43%", "motion": "stretches Mg–O"}, {"frequency_cm-1": 390, "symmetry": "B1u (∥ c)", "relative_intensity": 7, "raman_active": false, "kinetic_energy": "Mg 53%, O 46%", "motion": "stretches Mg–O"}, {"frequency_cm-1": 391, "symmetry": "B3u (∥ a)", "relative_intensity": 61, "raman_active": false, "kinetic_energy": "Mg 57%, O 35%"}, {"frequency_cm-1": 394, "symmetry": "B3g", "relative_intensity": null, "raman_active": true, "kinetic_energy": "O 68%, Mg 32%", "motion": "stretches Mg–O"}, {"frequency_cm-1": 397, "symmetry": "B2u (∥ b)", "relative_intensity": 40, "raman_active": false, "kinetic_energy": "Mg 82%, O 17%", "motion": "stretches Mg–O"}, {"frequency_cm-1": 404, "symmetry": "B1u (∥ c)", "relative_intensity": 22, "raman_active": false, "kinetic_energy": "O 58%, Mg 41%", "motion": "stretches Mg–O"}, {"frequency_cm-1": 406, "symmetry": "B2u (∥ b)", "relative_intensity": 1, "raman_active": false, "kinetic_energy": "O 74%, Mg 22%", "motion": "stretches Mg–O"}, {"frequency_cm-1": 415, "symmetry": "B3u (∥ a)", "relative_intensity": 77, "raman_active": false, "kinetic_energy": "Mg 67%, O 33%", "motion": "stretches Mg–O"}, {"frequency_cm-1": 426, "symmetry": "B3u (∥ a)", "relative_intensity": 14, "raman_active": false, "kinetic_energy": "O 73%, Mg 24%", "motion": "stretches Mg–O"}, {"frequency_cm-1": 426, "symmetry": "B2u (∥ b)", "relative_intensity": 1, "raman_active": false, "kinetic_energy": "O 85%", "motion": "stretches Mg–O"}, {"frequency_cm-1": 428, "symmetry": "B2g", "relative_intensity": null, "raman_active": true, "kinetic_energy": "O 66%, Mg 34%", "motion": "stretches Mg–O"}, {"frequency_cm-1": 439, "symmetry": "B2u (∥ b)", "relative_intensity": 3, "raman_active": false, "kinetic_energy": "O 90%", "motion": "stretches Mg–O"}, {"frequency_cm-1": 446, "symmetry": "B1u (∥ c)", "relative_intensity": 10, "raman_active": false, "kinetic_energy": "O 90%", "motion": "stretches Ni–O and Mg–O"}, {"frequency_cm-1": 453, "symmetry": "B3u (∥ a)", "relative_intensity": 0, "raman_active": false, "kinetic_energy": "O 84%", "motion": "stretches Mg–O and Ni–O"}, {"frequency_cm-1": 454, "symmetry": "Ag", "relative_intensity": null, "raman_active": true, "kinetic_energy": "O 98%"}, {"frequency_cm-1": 456, "symmetry": "B3u (∥ a)", "relative_intensity": 0, "raman_active": false, "kinetic_energy": "O 80%, Mg 19%", "motion": "stretches Mg–O"}, {"frequency_cm-1": 460, "symmetry": "B1u (∥ c)", "relative_intensity": 1, "raman_active": false, "kinetic_energy": "O 89%", "motion": "stretches Mg–O"}, {"frequency_cm-1": 481, "symmetry": "B3g", "relative_intensity": null, "raman_active": true, "kinetic_energy": "O 99%", "motion": "stretches Mg–O"}, {"frequency_cm-1": 492, "symmetry": "B3u (∥ a)", "relative_intensity": 0, "raman_active": false, "kinetic_energy": "O 95%"}, {"frequency_cm-1": 493, "symmetry": "B2u (∥ b)", "relative_intensity": 3, "raman_active": false, "kinetic_energy": "O 95%"}, {"frequency_cm-1": 499, "symmetry": "B2g", "relative_intensity": null, "raman_active": true, "kinetic_energy": "O 94%", "motion": "stretches Mg–O"}, {"frequency_cm-1": 523, "symmetry": "B1u (∥ c)", "relative_intensity": 4, "raman_active": false, "kinetic_energy": "O 97%"}, {"frequency_cm-1": 529, "symmetry": "B2u (∥ b)", "relative_intensity": 5, "raman_active": false, "kinetic_energy": "O 98%"}, {"frequency_cm-1": 542, "symmetry": "B3u (∥ a)", "relative_intensity": 2, "raman_active": false, "kinetic_energy": "O 100%", "motion": "stretches Mg–O"}, {"frequency_cm-1": 566, "symmetry": "B1u (∥ c)", "relative_intensity": 0, "raman_active": false, "kinetic_energy": "O 78%, Mg 19%", "motion": "stretches Mg–O"}, {"frequency_cm-1": 614, "symmetry": "Ag", "relative_intensity": null, "raman_active": true, "kinetic_energy": "O 74%, Mg 26%"}]}, "ground_state": {"method": "r²SCAN+U", "program": "dft", "energy_above_hull_meV_per_atom": 18, "magnetic_order": "antiferromagnetic"}, "notes_on_the_results": {"notes": ["Those differ slightly, which adds to the error of any difference between the runs, and can by itself fail a check.", "The second strongest line, at 379 cm⁻¹, is 98% as strong as the strongest, so a small error could make them change places.", "The Born charges, as means over directions and each element's atoms, are 2.01 for Mg, 1.97 for Ni, 2.21 for Fe and −2.03 for O. A line's dipole needn't follow from the mean Born charges, since their principal values run from −2.70 to −1.73 for O.", "The remaining notes are on the crystal's structure and ground state.", "The crystal's structure is within 0.1 Å of space group P4/mmm.", "The crystal's relaxation began in space group P4/mmm with 16 atoms in the primitive cell, and didn't keep that symmetry.", "The lowest calculated mixture of competing phases rests on the fitted energy of Ni, with which that metal's compounds are usually off by 0.1 eV for each of its atoms, and seldom by over 0.3. Alloys and other metal-rich compounds of Ni are left out in r²SCAN+U, and one of them might lower the mixture."]}, "run_times": {"this_property": ["r²SCAN+U finite-difference Γ-point phonons with their ground state (32 atoms, 72 k-points, spin-polarised): 2.1 h on 16 vCPUs (Intel Xeon).", "r²SCAN+U single point with Berry-phase polarisation (32 atoms, 100 k-points, spin-polarised): 3.5 min on 16 vCPUs (Intel Xeon).", "r²SCAN+U single point with Berry-phase polarisation, 32 runs (32 atoms, 100 k-points, spin-polarised): 78 s to 8.5 min each on 16 vCPUs, summing to 2.3 h.", "HSE06 single point (32 atoms, 18 k-points, spin-polarised): 31 min on 16 vCPUs (AMD EPYC).", "HSE06 DFPT permittivity and Born charges with their ground state (32 atoms, 18 k-points, further k-points of its own for the field's response, spin-polarised): 17 min on 32 vCPUs (Intel Xeon).", "Together these used 88 vCPU-hours."]}}